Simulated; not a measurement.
{"formula": "Ti4O5", "space_group": "I4/m", "property": "effective masses", "method": {"name": "r²SCAN+U without spin–orbit coupling or phonons, as the bare bands' conductivity masses, averaged over each edge's carriers at 300 K", "program": "The DFT code and BoltzTraP2 26.3.1", "known_error": "We have no test on magnets, whose masses depend strongly on the functional and the U."}, "notes": ["A carrier's mass is the harmonic mean over directions.", "The distance to the next band is the least at one k-point, among the states within 0.1 eV of the edge.", "The masses are averaged over magnetic domains.", "The moments are held in their order, which a real crystal may have lost at 300 K. Another order, even of nearly the same energy, can halve or double a heavy mass.", "These masses can depend strongly on the U, and with the same U two codes differed by a quarter in one of our tests. Real carriers in such a crystal may hop as small polarons, which are left out.", "Coordinates of k are in the reciprocal axes of the conventional cell.", "The remaining notes are on the crystal's structure and ground state.", "r²SCAN+U can choose the wrong magnetic order, or give one to a crystal that really has none.", "A U can give moments to a compound with one d electron that really has none, as it does the metal SrVO₃, and VO₂, whose ions really pair."], "caution": "Some of these results are doubtful; see the notes after them.", "structure": {"cell": {"a": 6.704, "c": 4.228}, "sites": [["Ti", "8h", 0.1055, 0.2852, 0], ["O", "2a", 0, 0, 0], ["O", "8h", 0.187, 0.59, 0]], "relaxed_in": "r²SCAN+U (U = 1.4 eV on Ti)", "starting_structure": "a calculated one from the Materials Project"}, "values": {"electron_mass_mₑ": 1.1, "electron_masses_by_direction_mₑ": {"in the ab plane": 1.0, "along c": 1.4}, "electron_density_of_states_mass_mₑ": 1.3, "effective_density_of_conduction_states_at_300_K_per_cm3": 3.5e+19, "conduction_bottom_at": "zone-boundary point k = (1, 0, 0)", "distance_to_the_next_conduction_band_of_its_spin_eV": 0.46, "hole_mass_mₑ": 1.9, "hole_masses_by_direction_mₑ": {"in the ab plane": 18, "along c": 0.7}, "hole_density_of_states_mass_mₑ": 8.1, "effective_density_of_valence_states_at_300_K_per_cm3": 5.8e+20, "valence_top_at": "zone-boundary point k = (0.5, 0, 0.5)", "distance_to_the_next_valence_band_of_its_spin_eV": 0.05}, "ground_state": {"method": "r²SCAN+U", "program": "dft", "energy_above_hull_meV_per_atom": 10, "magnetic_order": "antiferromagnetic"}, "notes_on_the_results": {"notes": ["The gap of these bands, 0.57 eV, is well under HSE06's, 1.08, but HSE06 can overstate the gaps of such compounds, so either may be the nearer.", "The real crystal may be a metal, without these band edges.", "The remaining notes are on the crystal's structure and ground state.", "The lowest calculated mixture of competing phases rests on the fitted energy of Ti, with which that metal's compounds are usually off by 0.1 eV for each of its atoms, and seldom by over 0.3. Alloys and other metal-rich compounds of Ti are left out in r²SCAN+U, and one of them might lower the mixture.", "In its magnetic order, a distortion strains the crystal by up to 1.7% and shifts atoms by up to 0.03 Å, which is averaged out in the structure that is given."]}, "run_times": {"this_property": ["r²SCAN+U single point with band energies, 5 runs (9 atoms, 384 k-points, spin-polarised): from 24 s (bands at 260 k-points) to 43 s (bands at 320 k-points) on 16 vCPUs (AMD EPYC), summing to 2.6 min.", "BoltzTraP2, band interpolation and Boltzmann transport (9 atoms, 10 bands, 686 irreducible k-points): 21 s on 4 vCPUs (AMD EPYC).", "Together these used 43 vCPU-minutes."]}}